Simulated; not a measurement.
{"formula": "Ba2LaTaO6", "space_group": "C2/m", "property": "point defect", "of": {"defect": "Gd on La's site"}, "method": {"name": "r²SCAN supercell at one k-point, searched from several starting structures in PBEsol, corrected for its size, and set against HSE06's band edges, with the 4f electrons of Gd held in the core, as many as Gd³⁺ has, but put in the valence for a final correction to the energy", "program": "VASP 6.6.1, with our DFT code for the band edges and the permittivity, and pydefect 0.10.1 for the correction", "known_error": "This sort of defect wasn't checked systematically, but donors' levels deeper than 0.1 eV were 0.4 eV from measured ones on average, and anion vacancies' 0.6 eV; any level at which the 4f shell of Gd gains or loses an electron is missing, and so is any charge that needs one; formation energies were 0.5 eV off for Schottky and Frenkel pairs, nearly all in halides, and a like calculation of neutral oxygen vacancies was 0.8 eV off. The correction for Gd's 4f electrons hasn't been checked against measurement."}, "notes": ["Charges from +2 to −2 were calculated, in a supercell of 60 atoms whose images lie 10.5 Å apart. There, at one mean-value k-point, away from Γ, VASP relaxed 16 defect structures with PBEsol, and then, with r²SCAN, the best at each charge that the defect held. A relaxation stops, often at its first step in the second functional, once it is predicted to gain under 4 meV more in the first or 8 meV in the second, and that gain is counted. One that runs out of steps may have up to 50 meV left. The size correction (after Kumagai and Oba) uses a static permittivity of 30 to 48 by axis.", "O₂ is taken as no richer than at 1000 K and 1 bar, and all else is at 0 K.", "An electron that might trap itself beside it wasn't sought. This Gd has no valence electron left to give once the defect's charge is 0, so at +2 the further holes are on the host's atoms. Only the nearest neighbours are listed, so longer bonds may be left out. In such a compound of Ta, HSE06's gap may be too wide as well as too narrow, and the levels' depths err with it. The edges' error also passes into the formation energies of charged states, and of those with a shallow or localised carrier.", "The remaining notes are on the crystal's structure and ground state.", "In a wide-gap oxide of Ti, V, Nb, Ta, Mo or W, the gap in r²SCAN is typically 0 to 15% below the measured edge of absorption, by our tests."], "structure": {"cell": {"a": 10.533, "b": 6.094, "c": 6.169, "beta": 125.14}, "sites": [["Ba", "4i", 0.2479, 0, 0.7412], ["La", "2a", 0, 0, 0], ["Ta", "2d", 0, 0.5, 0.5], ["O", "4i", 0.2738, 0, 0.2023], ["O", "8j", 0.0394, 0.269, 0.3145]], "relaxed_in": "r²SCAN", "starting_structure": "a calculated one from the Materials Project"}, "values": {"host_band_gap_eV": 5.1, "stable_charges": [0], "further_charges_may_be_stable": true, "transition_levels": [], "formation_energy_with_fermi_level_at_valence_band_top_eV": {"0": 0.15}, "formation_energy_with_fermi_level_in_mid_gap_eV": 0.15, "growth_for_these_energies": {"favours_the_defect": "most", "chemical_potentials_from_elements_at_0_K_eV": {"Gd": -8.37, "La": -7.87}, "in_equilibrium_with": ["solid Ba₂GdTaO₆ from the Materials Project"]}}, "ground_state": {"method": "r²SCAN", "program": "our DFT code", "energy_above_hull_meV_per_atom": 0, "magnetic_order": "none"}, "notes_on_the_results": {"notes": ["Aligned by the mean electrostatic potential, HSE06's valence-band top lies 0.72 eV below r²SCAN's, and its conduction-band bottom 0.24 eV above r²SCAN's, whose gap is 4.14 eV with the supercell's settings. These values leave out spin–orbit coupling, which hardly changes the ground state's gap. Unless it is said below, a deep level stays put while those edges move, so its depth changes by that edge's shift.", "At a charge of 0, it has 6 O at 2.30 Å, where La had 6 O at 2.39 Å. At a charge of +2, it has 6 O at 2.20 to 2.50 Å, where La had 6 O at 2.39 Å, and 2 O atoms have moved 0.7 to 0.8 Å off their sites, and two O have formed a bond of 1.52 Å.", "The following capture's numbers are only for information, and aren't settled, since the energy of one of its two charges isn't. At a charge of +1 the defect can capture an electron from the conduction-band bottom, which frees 4.36 eV. The atoms then move, by 4.0 amu^½ Å in mass-weighted distance, and give 1.31 eV to phonons, so the emission peaks at 3.05 eV. Of that relaxation, 0.37 eV is the correction for the cell's size, mostly for the ions' polarisation beyond it. The motion and its forces are only those within the cell. By the forces that set off that motion, the phonons' mean energy is 50 meV, and so the Huang–Rhys factor is 26. That makes the band 0.60 eV wide at half its height in the cold, and 0.70 eV at 300 K. The two states' parabolas cross 1.8 eV up, which is the classical barrier to capture without light. Any error in HSE06's gap passes into these energies. This capture is at the level (+1/0), 0.74 eV above the valence-band top and 4.36 eV below the conduction-band bottom. That isn't among the levels above, since the state at a charge of +1 misses being stable by 0.01 eV where it comes nearest. In that state the hole traps itself. It is shared by two O, which close from 2.82 to 2.40 Å and hold 48% and 36% of its orbital.", "The 4f electrons of Gd are held in the core, so any band edge, level or trapping that they would bring is left out. But the competing phases have those electrons in the valence. So VASP repeated the finished supercell that way at a charge of 0, with the atoms held and seven more unpaired electrons, and likewise the ferromagnetic metal. That moved the formation energy by +0.32 eV at 0, which the energies here include. The change at 0 is taken to hold at charges of +2 and +1 too, where Gd's own state is much the same.", "At a charge of +2, but for the move of the valence-band top to HSE06's, holes are bound hardly more deeply than in the perfect crystal, if at all, and may lie on the host. So that charge isn't counted. Whether a charge more positive than 0 is stable isn't known, since that turns on an energy that this method can't give.", "At one or more charges, the potentials at the distant atoms, on which the correction for the supercell's size is aligned, disagree among themselves. So that correction is unusually uncertain there, and the values that it's likeliest to spoil aren't given."]}, "run_times": {"this_property": ["Our DFT code, r²SCAN single point (10 atoms, 60 k-points): 7 s on 4 vCPUs (AMD EPYC).", "Our DFT code, HSE06 single point with band energies (10 atoms, 3×3×3 k-mesh, bands at 8 k-points): 31 s on 16 vCPUs (AMD EPYC).", "Our DFT code, r²SCAN single point with band energies (10 atoms, 5×5×5 k-mesh, bands at 4 k-points): 15 s on 4 vCPUs (Intel Xeon).", "Our DFT code, r²SCAN DFPT Γ-point phonons, permittivity and Born charges with their ground state (10 atoms, 60 k-points, further k-points of its own for the field's response): 18 s on 16 vCPUs (AMD EPYC).", "pydefect, finite-size charge corrections, 17 runs: 2 s each on 4 vCPUs (Intel Xeon), summing to 34 s.", "Its runs, timed or not, include those on the perfect crystal, and any on an element, but not those behind its hull of competing phases."]}}